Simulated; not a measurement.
{"material": "amorphous SiO₂/largely crystalline HfO₂ with an oxide layer of 50% La and 50% Pr", "family": "dipole layers between amorphous silica and largely crystalline hafnia", "design": {"dopant": "Pr", "codopant": "La", "share": 50}, "added_cations_1e14_per_cm2": {"La": 3.63, "Pr": 3.63}, "method": "Learned potentials made this structure. NEP89 quenched the two films, and PET-MAD relaxed them, and then, with every mass set to 25 u, melted the middle of the stack at 5000 K, held it at 3200 K for 4.5 ps, cooled it to 1400 K in 9 ps and then to 100 K, and relaxed it. r²SCAN in our DFT code at 500 eV (PAW, Γ point, dipole correction) then relaxed it for up to 12 steps, towards 0.12 eV/Å. Atoms tagged 0 stayed where the potentials put them, and those tagged 2 moved as one body. The undoped stacks' and crystalline oxides' values were calculated beforehand in our DFT code, with the same PAW files. A threshold shift is the vacuum step of a blank, which is the same stack with a layer of HfO₂, less this stack's. The learned potential is poor for open 4f shells, so it melted La in place of Pr, and only the DFT relaxation tells the two apart. There Pr is trivalent, with its 4f electrons held in the core, so their levels are left out of the gap.", "check_against_measurements": "This method missed its check: for six elements, differences between mean shifts were 0.32 V off, where 0.25 was allowed and predicting no change gives 0.44. That supports a large change's direction, and not its size. The other quantities are unchecked. No measured shift was compared for Pr.", "limits": "There is no silicon channel, gate metal or fixed charge, and the layer was put at the interface by hand. The potentials have no explicit long-range electrostatics. PET-MAD's energies favour large dipoles more than r²SCAN's do, so it probably exaggerates differences between layers. The slab's free faces can set its gap. The melt's height is fixed by an assumed volume for each oxide, which the added thickness mostly repeats.", "note": "This is one small glass. Its step scatters from glass to glass by 0.6 to 1.2 V, depending on the layer, so only the mean of many is a prediction. A state's shares are as our DFT code divides it among the atoms, and another division would give other shares.", "caution": "Some of these results are doubtful; see the notes after them.", "zero_of_the_shifts": "The blank only adds HfO₂ to HfO₂, which should shift nothing, yet its vacuum step lies 0.26 ± 0.05 V from that of the stack with no layer, for an unknown cause. So the zero of these shifts is unsure by about that much, and those from the blank were mostly more negative than the measured ones.", "threshold_shift_of_all_cells_V": {"mean": -0.665, "standard_error": 0.074, "cells": 126, "mean_from_the_stack_with_no_layer": -0.4}, "r2SCAN": {"vacuum_step_hafnia_less_silica_eV": -1.494, "slab_gap_eV": 4.043, "highest_filled_state_shares": {"Si": 0.03, "O": 0.94, "Hf": 0.0, "La": 0.01, "Pr": 0.01}, "lowest_empty_state_shares": {"Si": 0.0, "O": 0.42, "Hf": 0.55, "La": 0.02, "Pr": 0.01}, "threshold_shift_V": -0.032, "largest_force_left_eV_per_angstrom": 0.449, "dopants": {"La": {"effective_coordination_number": 6.01, "oxygen_bond_angstrom": 2.453, "share_of_its_oxygens_on_Si": 0.5, "share_of_its_oxygens_on_Hf": 0.58}, "Pr": {"effective_coordination_number": 6.26, "oxygen_bond_angstrom": 2.447, "share_of_its_oxygens_on_Si": 0.52, "share_of_its_oxygens_on_Hf": 0.57}}, "Si_O_Si_bridges": 41, "oxygens_on_one_Si": 14, "O_O_bonds": 0}, "structure_from_the_learned_potentials": {"cell_angstrom": [10.5, 10.5, 30.0], "elements": "Si Si O O Si O Si O Si Si O O O O O O Si O O Si O O Si O O O O O Si O O O O Si O O Si Si O O Si O Si Si O O Si Si O O O O O O Si O O O O O O O Si O O Si O Si Si O O Si O O O Hf Hf O Hf Hf O Hf Hf O O O O O O Hf O O O O O O O O O Hf Hf O O O Hf Hf O O O Hf O O O O Hf O Hf O O Hf Hf O Hf Hf Hf Hf O O O O O Hf O Hf O O O O O Hf O O O Hf O O O La La Pr Pr O La Pr O O O O O O Pr O O La", "tags": "10101111000111100010000110110000000110011110001110101001110001100001000111221222111212212211122122212112111212222121112212112121112222112121112211111111111111111111", "positions_angstrom": [[9.372, 4.899, 13.585], [3.743, 7.962, 6.388], [0.844, 1.832, 13.662], [6.683, 7.696, 8.283], [9.011, 7.736, 12.354], [1.294, 7.817, 9.737], [6.082, 8.382, 11.394], [2.712, 5.619, 9.438], [7.82, 4.75, 7.441], [2.595, 2.684, 7.718], [5.491, 1.182, 6.555], [5.749, 0.542, 13.406], [6.169, 4.691, 12.595], [4.889, 8.32, 12.455], [6.177, 9.619, 10.371], [7.615, 5.301, 8.96], [2.109, 6.927, 8.698], [10.08, 1.79, 8.554], [6.174, 6.925, 10.659], [6.416, 6.373, 9.168], [4.412, 10.348, 8.517], [3.906, 3.559, 8.037], [4.159, 0.345, 6.98], [7.434, 8.316, 12.384], [7.981, 4.483, 17.295], [9.396, 4.462, 7.278], [4.306, 2.792, 12.877], [4.643, 1.115, 10.922], [6.806, 7.455, 6.672], [1.114, 6.364, 7.566], [6.284, 1.548, 9.051], [2.072, 2.208, 9.154], [2.573, 7.153, 5.536], [4.028, 4.717, 9.158], [5.128, 5.672, 8.505], [9.586, 3.54, 12.74], [10.445, 8.71, 9.637], [6.64, 1.864, 7.486], [7.368, 5.939, 6.416], [3.662, 5.203, 12.962], [10.142, 2.022, 12.527], [8.96, 6.12, 12.556], [1.098, 0.78, 14.983], [9.496, 8.738, 6.744], [3.752, 9.564, 6.088], [1.523, 3.654, 7.044], [4.533, 1.195, 12.529], [0.703, 1.391, 9.645], [4.49, 4.11, 10.57], [0.493, 5.216, 5.348], [9.64, 8.396, 13.666], [6.892, 3.44, 7.208], [8.14, 4.735, 14.673], [9.544, 8.254, 8.305], [1.056, 6.641, 5.974], [9.578, 8.274, 10.937], [0.53, 10.244, 9.691], [0.406, 1.998, 11.098], [3.296, 7.754, 7.953], [2.926, 1.389, 6.827], [8.011, 1.134, 7.088], [9.01, 0.939, 12.685], [4.715, 4.23, 12.168], [10.473, 7.84, 5.791], [5.292, 7.533, 6.056], [9.605, 1.288, 7.06], [10.063, 10.273, 6.678], [5.378, 0.383, 9.714], [0.107, 3.94, 6.34], [7.954, 8.522, 6.201], [10.096, 2.412, 5.952], [7.15, 4.288, 15.915], [8.531, 2.022, 19.971], [7.978, 7.978, 18.513], [1.776, 4.136, 22.835], [8.496, 0.635, 24.217], [6.853, 0.682, 20.242], [4.495, 7.641, 22.641], [3.249, 0.637, 24.226], [5.91, 2.387, 23.116], [4.664, 10.203, 16.699], [4.039, 5.816, 16.994], [3.393, 1.244, 20.768], [9.747, 4.139, 22.63], [1.012, 8.875, 16.944], [9.746, 0.638, 22.634], [4.545, 2.391, 24.593], [5.721, 9.421, 20.914], [4.495, 0.641, 22.638], [0.663, 5.887, 23.116], [10.26, 4.495, 18.629], [1.772, 0.518, 19.915], [3.092, 3.092, 20.538], [9.744, 7.638, 22.631], [1.776, 7.639, 22.836], [6.788, 0.484, 18.311], [9.794, 2.39, 24.59], [7.354, 9.388, 24.64], [7.353, 5.883, 24.645], [6.298, 9.089, 17.231], [5.91, 9.387, 23.118], [2.924, 8.37, 20.007], [5.853, 5.946, 20.994], [2.103, 2.388, 24.652], [4.803, 7.607, 20.377], [10.22, 0.606, 20.447], [4.845, 4.286, 18.416], [2.104, 9.388, 24.651], [0.26, 9.205, 21.072], [3.248, 7.638, 24.228], [7.025, 0.637, 22.825], [4.495, 4.145, 22.641], [1.775, 0.638, 22.838], [3.369, 4.142, 16.153], [0.662, 2.387, 23.12], [5.733, 2.316, 20.964], [8.985, 5.989, 18.138], [8.363, 9.846, 20.611], [9.794, 9.384, 24.591], [8.499, 7.634, 24.217], [1.781, 6.736, 19.693], [7.352, 2.385, 24.639], [9.61, 8.933, 17.502], [9.108, 7.969, 20.624], [0.662, 9.387, 23.119], [9.815, 4.136, 20.507], [7.026, 4.137, 22.826], [2.314, 6.356, 17.856], [9.979, 0.164, 18.505], [5.094, 7.695, 18.31], [7.022, 7.635, 22.833], [3.248, 4.137, 24.227], [9.794, 5.885, 24.588], [8.498, 4.135, 24.215], [0.626, 5.669, 21.006], [8.141, 9.872, 16.487], [4.545, 5.888, 24.602], [6.236, 8.473, 15.349], [2.102, 5.888, 24.647], [4.69, 4.263, 20.407], [4.265, 0.915, 19.079], [0.394, 2.468, 21.04], [4.547, 9.39, 24.597], [5.908, 5.885, 23.124], [5.896, 5.316, 15.933], [0.302, 5.223, 14.301], [6.749, 2.708, 15.981], [3.991, 9.488, 14.447], [2.7, 9.782, 18.118], [7.894, 10.199, 14.124], [0.956, 7.485, 15.1], [8.599, 5.882, 20.207], [2.291, 3.74, 14.234], [4.568, 2.234, 17.064], [3.588, 7.024, 15.405], [3.209, 0.47, 12.999], [10.39, 7.564, 19.101], [2.362, 1.5, 15.774], [10.154, 0.931, 15.731], [9.606, 7.049, 16.544], [5.683, 6.484, 13.875], [3.465, 5.898, 20.362], [1.517, 9.764, 14.58], [8.711, 1.795, 17.382]]}, "structure_after_r2SCAN": {"cell_angstrom": [10.5, 10.5, 30.0], "elements": "Si Si O O Si O Si O Si Si O O O O O O Si O O Si O O Si O O O O O Si O O O O Si O O Si Si O O Si O Si Si O O Si Si O O O O O O Si O O O O O O O Si O O Si O Si Si O O Si O O O Hf Hf O Hf Hf O Hf Hf O O O O O O Hf O O O O O O O O O Hf Hf O O O Hf Hf O O O Hf O O O O Hf O Hf O O Hf Hf O Hf Hf Hf Hf O O O O O Hf O Hf O O O O O Hf O O O Hf O O O La La Pr Pr O La Pr O O O O O O Pr O O La", "tags": "10101111000111100010000110110000000110011110001110101001110001100001000111221222111212212211122122212112111212222121112212112121112222112121112211111111111111111111", "positions_angstrom": [[9.41, 4.919, 13.528], [3.743, 7.962, 6.388], [0.583, 1.698, 13.671], [6.683, 7.696, 8.283], [9.014, 7.718, 12.316], [1.295, 7.821, 9.736], [6.077, 8.423, 11.358], [2.711, 5.615, 9.446], [7.82, 4.75, 7.441], [2.595, 2.684, 7.718], [5.491, 1.182, 6.555], [5.778, 0.463, 13.373], [6.304, 5.045, 12.429], [4.846, 8.435, 12.38], [6.232, 9.663, 10.348], [7.615, 5.301, 8.96], [2.109, 6.927, 8.698], [10.08, 1.79, 8.554], [6.104, 6.985, 10.61], [6.416, 6.373, 9.168], [4.412, 10.348, 8.517], [3.906, 3.559, 8.037], [4.159, 0.345, 6.98], [7.408, 8.257, 12.376], [8.004, 4.717, 17.244], [9.396, 4.462, 7.278], [4.876, 2.918, 12.854], [4.589, 1.05, 10.973], [6.806, 7.455, 6.672], [1.114, 6.364, 7.566], [6.284, 1.548, 9.051], [2.072, 2.208, 9.154], [2.573, 7.153, 5.536], [4.028, 4.717, 9.158], [5.128, 5.672, 8.505], [9.536, 3.534, 12.709], [10.446, 8.715, 9.63], [6.64, 1.864, 7.486], [7.368, 5.939, 6.416], [3.732, 5.15, 12.877], [9.972, 1.988, 12.462], [9.08, 6.111, 12.449], [0.917, 0.591, 14.877], [9.496, 8.738, 6.744], [3.752, 9.564, 6.088], [1.523, 3.654, 7.044], [4.698, 1.348, 12.568], [0.7, 1.389, 9.644], [4.553, 4.088, 10.534], [0.493, 5.216, 5.348], [9.629, 8.388, 13.626], [6.892, 3.44, 7.208], [8.162, 4.841, 14.618], [9.544, 8.254, 8.305], [1.056, 6.641, 5.974], [9.549, 8.308, 10.909], [0.541, 10.245, 9.674], [0.386, 1.975, 11.107], [3.296, 7.754, 7.953], [2.926, 1.389, 6.827], [8.011, 1.134, 7.088], [8.768, 0.973, 12.497], [4.926, 4.356, 12.088], [10.473, 7.84, 5.791], [5.292, 7.533, 6.056], [9.605, 1.288, 7.06], [10.063, 10.273, 6.678], [5.367, 0.396, 9.727], [0.107, 3.94, 6.34], [7.954, 8.522, 6.201], [10.096, 2.412, 5.952], [7.14, 4.552, 15.866], [8.129, 2.278, 19.657], [7.723, 8.432, 18.301], [1.384, 4.713, 22.732], [8.104, 1.212, 24.114], [6.376, 1.128, 20.102], [4.102, 8.218, 22.539], [2.857, 1.214, 24.124], [5.518, 2.964, 23.013], [4.388, 10.473, 16.594], [3.886, 5.836, 16.767], [3.027, 1.773, 20.717], [9.354, 4.716, 22.528], [0.957, 8.89, 16.992], [9.353, 1.215, 22.532], [4.153, 2.968, 24.49], [5.27, 9.934, 20.801], [4.103, 1.218, 22.536], [0.27, 6.464, 23.014], [10.287, 5.432, 18.588], [1.39, 1.119, 19.9], [2.72, 3.614, 20.492], [9.352, 8.215, 22.529], [1.383, 8.216, 22.734], [6.363, 0.938, 18.153], [9.401, 2.967, 24.488], [6.961, 9.965, 24.538], [6.96, 6.46, 24.543], [6.046, 9.379, 17.169], [5.518, 9.964, 23.016], [2.474, 8.727, 19.542], [5.396, 6.467, 20.902], [1.71, 2.964, 24.549], [4.311, 8.089, 20.19], [9.802, 1.134, 20.328], [4.617, 4.545, 18.304], [1.711, 9.965, 24.548], [-0.123, 9.774, 20.97], [2.855, 8.214, 24.126], [6.632, 1.214, 22.722], [4.103, 4.722, 22.538], [1.383, 1.214, 22.736], [3.41, 4.143, 15.854], [0.27, 2.964, 23.017], [5.395, 2.859, 20.867], [8.632, 6.504, 18.0], [7.931, 10.306, 20.474], [9.402, 9.96, 24.488], [8.107, 8.211, 24.115], [1.387, 7.042, 19.101], [6.96, 2.962, 24.537], [9.474, 9.325, 17.209], [8.814, 8.506, 20.486], [0.269, 9.964, 23.017], [9.699, 4.897, 20.427], [6.633, 4.714, 22.723], [2.075, 6.364, 17.363], [9.852, 0.486, 18.362], [4.935, 8.024, 18.285], [6.63, 8.212, 22.73], [2.855, 4.714, 24.125], [9.402, 6.462, 24.485], [8.106, 4.712, 24.113], [0.388, 6.378, 20.92], [7.779, 10.295, 16.441], [4.152, 6.465, 24.5], [6.059, 8.636, 15.334], [1.71, 6.465, 24.545], [4.328, 4.767, 20.287], [3.975, 1.367, 19.08], [-0.092, 3.033, 20.91], [4.154, 9.967, 24.494], [5.516, 6.462, 23.021], [5.913, 5.609, 15.906], [0.345, 5.179, 14.252], [6.609, 3.01, 15.937], [3.928, 9.608, 14.403], [2.161, 10.506, 17.971], [7.917, 10.088, 14.077], [0.949, 7.411, 15.162], [8.276, 6.365, 20.096], [2.369, 3.498, 13.923], [4.557, 2.379, 16.994], [3.506, 7.108, 15.175], [3.273, 1.112, 13.276], [10.039, 8.084, 18.947], [1.927, 1.429, 15.862], [9.951, 0.295, 15.556], [9.322, 7.407, 16.376], [5.53, 6.643, 13.822], [3.065, 6.33, 19.995], [1.565, 9.674, 14.407], [8.362, 1.999, 17.306]]}, "notes_on_the_results": {"known_limit": "Where our DFT code holds a lanthanide's 4f shell in the core, it uses pslibrary's PAW files with an added f projector. That projector was set by agreement with VASP, so a repeat in VASP isn't wholly independent. "}, "run_times": ["melt and quench of 2 cells with the learned potential PET-MAD, 64 runs (164 atoms): 2,612 to 6,873 s each on 4 vCPUs (AMD EPYC, Intel Xeon).", "r²SCAN relaxation in our DFT code, 126 runs (164 atoms): 172 to 1,145 s each on 16 vCPUs (AMD EPYC, Intel Xeon).", "HSE06 single point in our DFT code, 4 runs (164 atoms): 485 to 807 s each on 16 vCPUs (AMD EPYC, Intel Xeon)."]}